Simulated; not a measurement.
{"material": "Bi(0001) on Ti-ended Ti₂AlN(0001) (211 MAX structure)", "family": "metal films on conducting carbides and nitrides", "design": {"metal": "Bi(0001)", "substrate": "Ti2AlN(0001):Ti"}, "interface": "Bi(0001) on Ti-ended Ti₂AlN(0001) (211 MAX structure)", "metal_structure": "α-arsenic", "model": "A clean film on a clean face, at 0 K. It is strained to a common cell with at least six of its atoms to a layer, and never to a smaller one or a multiple of that, even where the two lattices match, so it usually meets the face at many different sites. The work of adhesion is the work to part them, or twice the metal's surface energy if that is less. The contact angle follows from it by the Young–Dupré equation.", "method": "r²SCAN+rVV10 with PAW at 450 eV, in the DFT code. The learned potential PET-MAD searched for the face's reconstruction and the film's placing, and DFT relaxed the lowest that it found, with the ceramic's lower half held and the film's outer layers rigid. There is no dipole correction. Each material's crystal and surface energy, and an insulator's band edges, were calculated once beforehand, and aren't among this design's timed runs.", "check_against_measurements": {"summary": "The work of adhesion was compared with published wetting, mostly read at second hand (Samsonov 1980, Xiao 1996, Nicholas 1998, Frage 2002, and others). Nearly all is of liquid drops, whose works were divided by 0.78, the median ratio of the liquids' measured tensions to the calculated surface energies. Only six pairs on these crystals were scored, too few for a verdict. Changes between Ag, Cu, Co and Ni on TiN were 0.89 J/m² off, against 1.68 for predicting none. The one change of substrate was 2.7 J/m² off, against a single doubtful angle for Co on ZrN, so the least change is supported only for a change of metal. On TiN and TiC, Ag, Cu, Co and Sn came out 0.5 to 1.2 J/m² too high. Pairs that reacted in the laboratory or were disputed were left out, though some are allowed here, such as Co on TiC. The angle was not scored, and the height is unchecked. Those six are all on the rock salt structure. Two that were found later, Cu on Mo₂C and Ag on Ti₂SnC, were missed by 0.1 and 0.2 J/m². The second was calculated to wet fully, so its value is just twice silver's surface energy. The other structures are unchecked, as are films of Sb, Bi and compounds.", "properties": {"work of adhesion": {"bar": "missed, with an error in a change of 1.30 J/m² where at most 0.45 was allowed, on 4 independent changes where 8 were needed", "least_change_taken_as_resolved": "1.5 J/m²"}}}, "warnings": ["This face's ending names its highest atoms, or an ionic crystal's highest cation, which needn't make up its whole outer plane.", "There is no spin–orbit coupling, which weakens the bonds of metallic bismuth, and lowers the conduction edge of a compound of lead or bismuth."], "work_of_adhesion_J_per_m2": 0.62, "work_to_part_J_per_m2": 1.71, "work_to_part_before_sides_relax_J_per_m2": 1.82, "work_to_part_by_PET_MAD_J_per_m2": 1.62, "given_back_as_sides_relax_J_per_m2": {"film": 0.08, "ceramic": 0.02}, "contact_angle_degrees": 0, "metal_surface_energy_J_per_m2": 0.31, "ceramic_surface_energy_mean_of_both_faces_J_per_m2": 2.55, "first_layer_above_highest_ceramic_atom_angstrom": 2.42, "first_layer_to_nearest_ceramic_atom": {"Bi–Al": {"least_angstrom": 7.12, "mean_angstrom": 7.15, "film_atoms": 7, "film_atoms_near_the_least": 7, "near_means_within_angstrom": 0.35}, "Bi–Ti": {"least_angstrom": 2.7, "mean_angstrom": 2.81, "film_atoms": 7, "film_atoms_near_the_least": 7, "near_means_within_angstrom": 0.35}, "Bi–N": {"least_angstrom": 3.62, "mean_angstrom": 3.79, "film_atoms": 7, "film_atoms_near_the_least": 7, "near_means_within_angstrom": 0.35}}, "in_the_top_angstrom_of_a_cell_of_the_bare_face": "1 Ti", "area_angstrom2": 122.3, "film_principal_strains": [-0.0064, -0.0064], "angle_as_laid_between_film_shortest_in_plane_bond_and_face_shortest_repeat_degrees": 19.1, "k_mesh": [3, 3, 1], "crystals": ["Ti₂AlN is indexed in P63/mmc, with a = 2.971 Å, c = 13.601 Å, as DFT relaxed it. It started from the Materials Project's entry mp-4978, which PET-MAD relaxed first.", "Bi is indexed in R-3m, with a = 4.521 Å, c = 12.034 Å, as DFT relaxed it. It started from the Crystallography Open Database's entry 9009658, which PET-MAD relaxed first."], "structure_relaxed_by_PET_MAD": {"cell_angstrom": [[11.884, 0.0, 0.0], [-5.942, 10.292, 0.0], [0.0, 0.0, 34.48]], "elements": ["Al", "Al", "Al", "Al", "Al", "Al", "Al", "Al", "Al", "Al", "Al", "Al", "Al", "Al", "Al", "Al", "Ti", "Ti", "Ti", "Ti", "Ti", "Ti", "Ti", "Ti", "Ti", "Ti", "Ti", "Ti", "Ti", "Ti", "Ti", "Ti", "N", "N", "N", "N", "N", "N", "N", "N", "N", "N", "N", "N", "N", "N", "N", "N", "Ti", "Ti", "Ti", "Ti", "Ti", "Ti", "Ti", "Ti", "Ti", "Ti", "Ti", "Ti", "Ti", "Ti", "Ti", "Ti", "Al", "Al", "Al", "Al", "Al", "Al", "Al", "Al", "Al", "Al", "Al", "Al", "Al", "Al", "Al", "Al", "Ti", "Ti", "Ti", "Ti", "Ti", "Ti", "Ti", "Ti", "Ti", "Ti", "Ti", "Ti", "Ti", "Ti", "Ti", "Ti", "N", "N", "N", "N", "N", "N", "N", "N", "N", "N", "N", "N", "N", "N", "N", "N", "Ti", "Ti", "Ti", "Ti", "Ti", "Ti", "Ti", "Ti", "Ti", "Ti", "Ti", "Ti", "Ti", "Ti", "Ti", "Ti", "Bi", "Bi", "Bi", "Bi", "Bi", "Bi", "Bi", "Bi", "Bi", "Bi", "Bi", "Bi", "Bi", "Bi", "Bi", "Bi", "Bi", "Bi", "Bi", "Bi", "Bi", "Bi", "Bi", "Bi", "Bi", "Bi", "Bi", "Bi", "Bi", "Bi", "Bi", "Bi", "Bi", "Bi", "Bi", "Bi", "Bi", "Bi", "Bi", "Bi", "Bi", "Bi"], "positions_angstrom": [[0.0, 1.715, 5.5], [-1.485, 4.288, 5.5], [-2.971, 6.861, 5.5], [-4.456, 9.434, 5.5], [2.971, 1.715, 5.5], [1.486, 4.288, 5.5], [0.0, 6.861, 5.5], [-1.485, 9.434, 5.5], [5.942, 1.715, 5.5], [4.456, 4.288, 5.5], [2.971, 6.861, 5.5], [1.486, 9.434, 5.5], [8.913, 1.715, 5.5], [7.427, 4.288, 5.5], [5.942, 6.861, 5.5], [4.456, 9.434, 5.5], [1.486, 0.858, 7.725], [0.0, 3.43, 7.725], [-1.485, 6.003, 7.725], [-2.971, 8.576, 7.725], [4.456, 0.858, 7.725], [2.971, 3.43, 7.725], [1.486, 6.003, 7.725], [0.0, 8.576, 7.725], [7.427, 0.858, 7.725], [5.942, 3.43, 7.725], [4.456, 6.003, 7.725], [2.971, 8.576, 7.725], [10.398, 0.858, 7.725], [8.913, 3.43, 7.725], [7.427, 6.003, 7.725], [5.942, 8.576, 7.725], [-5.942, 10.291, 8.906], [-1.485, 2.573, 8.906], [-2.971, 5.146, 8.906], [-4.456, 7.718, 8.906], [-2.971, 10.291, 8.906], [1.486, 2.573, 8.906], [0.0, 5.146, 8.906], [-1.485, 7.718, 8.906], [0.0, 10.291, 8.906], [4.456, 2.573, 8.906], [2.971, 5.146, 8.906], [1.486, 7.718, 8.906], [2.971, 10.291, 8.906], [7.427, 2.573, 8.906], [5.942, 5.146, 8.906], [4.456, 7.718, 8.906], [0.0, 1.715, 10.068], [-1.486, 4.288, 10.068], [-2.971, 6.861, 10.068], [-4.456, 9.434, 10.068], [2.971, 1.715, 10.068], [1.486, 4.288, 10.068], [-0.0, 6.861, 10.068], [-1.486, 9.434, 10.068], [5.942, 1.715, 10.068], [4.456, 4.288, 10.068], [2.971, 6.861, 10.068], [1.486, 9.434, 10.068], [8.913, 1.715, 10.068], [7.427, 4.288, 10.068], [5.942, 6.861, 10.068], [4.456, 9.434, 10.068], [1.483, 0.861, 12.298], [0.001, 3.428, 12.297], [-1.485, 6.005, 12.294], [-2.97, 8.578, 12.295], [4.457, 0.858, 12.295], [2.972, 3.429, 12.296], [1.483, 6.006, 12.296], [0.003, 8.579, 12.298], [7.43, 0.856, 12.298], [5.945, 3.434, 12.297], [4.46, 6.006, 12.296], [2.968, 8.579, 12.297], [10.4, 0.863, 12.298], [8.909, 3.431, 12.298], [7.427, 6.001, 12.298], [5.943, 8.578, 12.294], [0.005, 1.711, 14.554], [-1.487, 4.27, 14.53], [-2.984, 6.866, 14.539], [-4.442, 9.44, 14.54], [2.957, 1.712, 14.539], [1.49, 4.283, 14.544], [0.009, 6.871, 14.541], [-1.483, 9.414, 14.541], [5.957, 1.717, 14.532], [4.458, 4.289, 14.544], [2.966, 6.853, 14.542], [1.482, 9.428, 14.554], [8.913, 1.712, 14.556], [7.426, 4.288, 14.555], [5.951, 6.846, 14.54], [4.448, 9.44, 14.529], [5.96, 10.287, 15.681], [10.384, 2.557, 15.703], [8.903, 5.16, 15.678], [7.434, 7.714, 15.698], [-2.978, 10.286, 15.699], [1.482, 2.58, 15.704], [0.012, 5.129, 15.659], [-1.484, 7.721, 15.7], [-0.008, 10.275, 15.684], [4.463, 2.585, 15.657], [2.97, 5.143, 15.699], [1.493, 7.716, 15.704], [2.967, 10.308, 15.701], [7.445, 2.565, 15.705], [5.938, 5.136, 15.705], [4.439, 7.713, 15.652], [1.48, 0.861, 16.918], [-0.023, 3.424, 16.853], [-1.472, 5.988, 16.758], [-2.975, 8.573, 16.881], [4.452, 0.871, 16.759], [2.98, 3.424, 16.852], [1.476, 5.994, 16.862], [0.0, 8.572, 16.924], [7.4, 0.842, 16.869], [5.949, 3.411, 16.857], [4.452, 6.013, 16.854], [2.98, 8.589, 16.841], [10.421, 0.835, 16.864], [8.913, 3.46, 16.865], [7.422, 5.999, 16.918], [5.924, 8.559, 16.764], [-1.175, 10.404, 19.337], [1.428, 3.257, 19.317], [2.086, 7.521, 19.311], [8.946, 1.746, 19.266], [5.478, 4.821, 19.309], [6.521, 9.264, 19.317], [-2.296, 6.242, 19.324], [-0.407, 8.1, 21.137], [-3.756, 11.082, 21.123], [3.0, 5.197, 21.212], [3.821, 9.575, 21.004], [6.391, 2.292, 20.982], [7.22, 6.689, 21.143], [-1.212, 3.718, 20.987], [-2.947, 8.629, 23.356], [-0.4, 1.278, 23.356], [0.448, 5.689, 23.356], [1.297, 10.1, 23.356], [3.844, 2.748, 23.356], [4.693, 7.159, 23.356], [8.088, 4.218, 23.356], [-1.249, 10.59, 24.969], [1.297, 3.238, 24.969], [2.146, 7.649, 24.969], [8.937, 1.768, 24.969], [5.541, 4.709, 24.969], [6.39, 9.119, 24.969], [-2.098, 6.179, 24.969], [-0.4, 8.139, 27.367], [-3.796, 11.08, 27.367], [2.995, 5.199, 27.367], [3.844, 9.609, 27.367], [6.39, 2.258, 27.367], [7.239, 6.669, 27.367], [-1.249, 3.728, 27.367], [-2.947, 8.629, 28.98], [-0.4, 1.278, 28.98], [0.448, 5.689, 28.98], [1.297, 10.1, 28.98], [3.844, 2.748, 28.98], [4.693, 7.159, 28.98], [8.088, 4.218, 28.98]]}, "structure_relaxed_by_DFT": {"cell_angstrom": [[11.884, 0.0, 0.0], [-5.942, 10.292, 0.0], [0.0, 0.0, 34.48]], "elements": ["Al", "Al", "Al", "Al", "Al", "Al", "Al", "Al", "Al", "Al", "Al", "Al", "Al", "Al", "Al", "Al", "Ti", "Ti", "Ti", "Ti", "Ti", "Ti", "Ti", "Ti", "Ti", "Ti", "Ti", "Ti", "Ti", "Ti", "Ti", "Ti", "N", "N", "N", "N", "N", "N", "N", "N", "N", "N", "N", "N", "N", "N", "N", "N", "Ti", "Ti", "Ti", "Ti", "Ti", "Ti", "Ti", "Ti", "Ti", "Ti", "Ti", "Ti", "Ti", "Ti", "Ti", "Ti", "Al", "Al", "Al", "Al", "Al", "Al", "Al", "Al", "Al", "Al", "Al", "Al", "Al", "Al", "Al", "Al", "Ti", "Ti", "Ti", "Ti", "Ti", "Ti", "Ti", "Ti", "Ti", "Ti", "Ti", "Ti", "Ti", "Ti", "Ti", "Ti", "N", "N", "N", "N", "N", "N", "N", "N", "N", "N", "N", "N", "N", "N", "N", "N", "Ti", "Ti", "Ti", "Ti", "Ti", "Ti", "Ti", "Ti", "Ti", "Ti", "Ti", "Ti", "Ti", "Ti", "Ti", "Ti", "Bi", "Bi", "Bi", "Bi", "Bi", "Bi", "Bi", "Bi", "Bi", "Bi", "Bi", "Bi", "Bi", "Bi", "Bi", "Bi", "Bi", "Bi", "Bi", "Bi", "Bi", "Bi", "Bi", "Bi", "Bi", "Bi", "Bi", "Bi", "Bi", "Bi", "Bi", "Bi", "Bi", "Bi", "Bi", "Bi", "Bi", "Bi", "Bi", "Bi", "Bi", "Bi"], "positions_angstrom": [[0.0, 1.715, 5.5], [-1.485, 4.288, 5.5], [-2.971, 6.861, 5.5], [-4.456, 9.434, 5.5], [2.971, 1.715, 5.5], [1.486, 4.288, 5.5], [0.0, 6.861, 5.5], [-1.485, 9.434, 5.5], [5.942, 1.715, 5.5], [4.456, 4.288, 5.5], [2.971, 6.861, 5.5], [1.486, 9.434, 5.5], [8.913, 1.715, 5.5], [7.427, 4.288, 5.5], [5.942, 6.861, 5.5], [4.456, 9.434, 5.5], [1.486, 0.858, 7.725], [0.0, 3.43, 7.725], [-1.485, 6.003, 7.725], [-2.971, 8.576, 7.725], [4.456, 0.858, 7.725], [2.971, 3.43, 7.725], [1.486, 6.003, 7.725], [0.0, 8.576, 7.725], [7.427, 0.858, 7.725], [5.942, 3.43, 7.725], [4.456, 6.003, 7.725], [2.971, 8.576, 7.725], [10.398, 0.858, 7.725], [8.913, 3.43, 7.725], [7.427, 6.003, 7.725], [5.942, 8.576, 7.725], [-5.942, 10.291, 8.906], [-1.485, 2.573, 8.906], [-2.971, 5.146, 8.906], [-4.456, 7.718, 8.906], [-2.971, 10.291, 8.906], [1.486, 2.573, 8.906], [0.0, 5.146, 8.906], [-1.485, 7.718, 8.906], [0.0, 10.291, 8.906], [4.456, 2.573, 8.906], [2.971, 5.146, 8.906], [1.486, 7.718, 8.906], [2.971, 10.291, 8.906], [7.427, 2.573, 8.906], [5.942, 5.146, 8.906], [4.456, 7.718, 8.906], [0.0, 1.715, 10.068], [-1.486, 4.288, 10.068], [-2.971, 6.861, 10.068], [-4.456, 9.434, 10.068], [2.971, 1.715, 10.068], [1.486, 4.288, 10.068], [0.0, 6.861, 10.068], [-1.486, 9.434, 10.068], [5.942, 1.715, 10.068], [4.456, 4.288, 10.068], [2.971, 6.861, 10.068], [1.486, 9.434, 10.068], [8.913, 1.715, 10.068], [7.427, 4.288, 10.068], [5.942, 6.861, 10.068], [4.456, 9.434, 10.068], [1.48, 0.86, 12.296], [0.004, 3.424, 12.296], [-1.485, 6.008, 12.297], [-2.971, 8.577, 12.295], [4.453, 0.856, 12.297], [2.973, 3.43, 12.296], [1.483, 6.003, 12.296], [0.004, 8.579, 12.296], [7.434, 0.851, 12.298], [5.945, 3.436, 12.296], [4.457, 6.006, 12.296], [2.965, 8.577, 12.296], [10.401, 0.867, 12.298], [8.904, 3.428, 12.298], [7.428, 5.998, 12.296], [5.946, 8.574, 12.297], [0.004, 1.716, 14.552], [-1.487, 4.28, 14.529], [-2.98, 6.862, 14.537], [-4.452, 9.443, 14.538], [2.958, 1.712, 14.538], [1.488, 4.285, 14.538], [0.004, 6.874, 14.54], [-1.48, 9.426, 14.537], [5.952, 1.718, 14.53], [4.46, 4.294, 14.538], [2.966, 6.86, 14.538], [1.483, 9.43, 14.55], [8.913, 1.715, 14.548], [7.424, 4.292, 14.55], [5.952, 6.852, 14.539], [4.451, 9.442, 14.53], [5.954, 10.298, 15.707], [10.388, 2.564, 15.717], [8.902, 5.154, 15.703], [7.439, 7.716, 15.711], [-2.982, 10.284, 15.71], [1.484, 2.576, 15.721], [0.01, 5.139, 15.691], [-1.487, 7.732, 15.71], [0.001, 10.279, 15.704], [4.46, 2.584, 15.69], [2.97, 5.146, 15.709], [1.487, 7.719, 15.721], [2.969, 10.306, 15.717], [7.44, 2.568, 15.717], [5.941, 5.144, 15.722], [4.446, 7.714, 15.689], [1.482, 0.866, 16.922], [-0.016, 3.431, 16.85], [-1.475, 6.006, 16.781], [-2.97, 8.578, 16.851], [4.45, 0.864, 16.778], [2.986, 3.431, 16.842], [1.481, 5.995, 16.849], [0.006, 8.577, 16.924], [7.407, 0.849, 16.861], [5.95, 3.416, 16.854], [4.449, 6.013, 16.847], [2.981, 8.591, 16.842], [10.416, 0.845, 16.866], [8.916, 3.454, 16.854], [7.426, 5.999, 16.919], [5.938, 8.567, 16.783], [-1.223, 10.521, 19.39], [1.369, 3.094, 19.326], [1.971, 7.651, 19.324], [8.937, 1.78, 19.314], [5.633, 4.844, 19.319], [6.454, 9.171, 19.374], [-2.167, 6.211, 19.385], [-0.442, 8.197, 21.158], [-3.83, 11.012, 21.158], [2.997, 5.202, 20.939], [3.792, 9.572, 21.044], [6.371, 2.333, 21.057], [7.312, 6.669, 21.155], [-1.17, 3.717, 21.077], [-2.945, 8.629, 23.368], [-0.399, 1.278, 23.368], [0.45, 5.689, 23.368], [1.299, 10.1, 23.368], [3.846, 2.748, 23.368], [4.694, 7.159, 23.368], [8.09, 4.218, 23.368], [-1.248, 10.59, 24.981], [1.299, 3.238, 24.981], [2.148, 7.649, 24.981], [8.938, 1.768, 24.981], [5.543, 4.709, 24.981], [6.392, 9.119, 24.981], [-2.096, 6.179, 24.981], [-0.399, 8.139, 27.379], [-3.794, 11.08, 27.379], [2.997, 5.199, 27.379], [3.846, 9.609, 27.379], [6.392, 2.258, 27.379], [7.241, 6.669, 27.379], [-1.248, 3.728, 27.379], [-2.945, 8.629, 28.992], [-0.399, 1.278, 28.992], [0.45, 5.689, 28.992], [1.299, 10.1, 28.992], [3.846, 2.748, 28.992], [4.694, 7.159, 28.992], [8.09, 4.218, 28.992]]}, "work_of_adhesion_is_capped": "The calculated work to part is larger than the metal's own work of cohesion, so the work of adhesion is the latter. The work to part is the interface's, and a margin of under about 0.1 J/m² doesn't settle which would break first.", "run_times": ["search of a film's placings with PET-MAD (170 atoms): 57 s on 16 vCPUs (AMD EPYC).", "r²SCAN+rVV10 relaxation of a slab (170 atoms): 180 s on 60 vCPUs (Intel Xeon).", "r²SCAN+rVV10 relaxation of a slab, 4 runs (42 to 128 atoms): 56 to 758 s each on 16 vCPUs (AMD EPYC, Intel Xeon)."]}